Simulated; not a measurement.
{"molecule": "SbHF", "what": "The cross section and rate for the ionisation of fluorohydridoantimony by electrons, with its polarisability, in the gas", "formula": "HFSb", "about": "Each species is calculated as one molecule in vacuum, in its lowest form found. Molecules are chosen to fill series, and some have never been made.", "series": ["The ions of MHF, in the gas", "The ions of SbFX, in the gas", "The ions of SbHX, in the gas", "The ions of SbHₙF, in the gas", "The ions of SbH₂₋ₙFₙ, in the gas", "The ions of SbHFₙ, in the gas"], "method": {"structure": "The lowest form found of the neutral, a doublet, from starts that the learned potential OrbMol-v2 proposed. It was relaxed in ωB97X-D3(BJ), in PySCF.", "cross_section": "The binary-encounter-Bethe (BEB) model of Kim and Rudd (Phys. Rev. A 50, 3954), a formula with no fitted constant, on the binding and kinetic energies of Hartree–Fock orbitals from PySCF 2.15.1. Those are in def2-TZVP. The level with the largest share (93%) of the orbital that ωB97X-D3(BJ)'s ion lacks is moved to ωB97M-V's vertical ionisation energy, as is any that lies above that, and the others keep Hartree–Fock's energies, which are often too deep. The rates depend strongly on those levels, so they're rougher than the peak. It's the total over all the ions that a collision gives, but leaves out excitation followed by autoionisation. Orbitals of like energies are listed together. Atoms beyond Ne have that basis uncontracted, and SBKJC core potentials, after Huo and Kim (Chem. Phys. Lett. 319, 576). Ionisation from those cores is left out.", "on_G₀W₀'s_levels": "The same sum, on ωB97X-D3(BJ)'s orbitals in that basis, with their binding energies from PySCF's G₀W₀ (density-fitted, by analytic continuation), and with no level moved. Each estimates a band of the photoelectron spectrum, without spin–orbit coupling, though beyond about 20 eV a real band often breaks up into satellites. Levels that DFT puts deeper than 40 eV only keep DFT's energies, and are marked so. A level's make-up is Löwdin's, in the free atoms' orbitals. Each spin has levels of its own, which only roughly stand for the ion's multiplets.", "dipole_and_polarisability": "ωB97M-V without its VV10 term, in PySCF, with all electrons in x2c-TZVPPall and diffuse functions. The polarisability is the electronic part alone, from the dipole in small static fields."}, "checks_against_measurements": ["On 13 measured peak cross sections of main-group molecules (etchants, CO2 and halides of Si, Ga, Ge and Sn), BEB on Hartree–Fock's levels is off by a mean of 1.54 Å² (20.6%), and it misses the limits that were set beforehand (20% in values, 50% in their differences, and 85% of those with the right sign). Its mean signed error is -9.8%, and its largest is 3.71 Å². Its differences between related molecules are 38% off, and 10 of the 11 that are clearly not zero have the right sign. On those 13, BEB on G₀W₀'s levels is off by 22.7%, and misses the limits too. On 7 more (alcohols, oxides of nitrogen and C2H2), which are too few to judge, the two are off by 12.5% and 20.6%, or 16.1% and 19.5% with a rough value for SiMe4.", "The rates, and the cross sections away from the peak, aren't checked.", "On 240 measured photoelectron bands up to 20 eV, of 50 small closed-shell molecules with no metal (matched in order), G₀W₀ is off by a mean of 0.24 eV (1.6%) and at most 1.0 eV, which passes the limit of 3% that was set beforehand. On 58 measured first bands of closed shells, many with heavy atoms, G₀W₀ is off by a mean of 0.15 eV (1.3%) and at most 0.5 eV, which passes the limit of 3% that was set beforehand. Radicals' aren't checked.", "On 16 measured polarisabilities (of hydrides, halides, three metallocenes and OsO4), ωB97M-V is off by a mean of 0.31 Å³ (3.6%), which passes the limit of 6% that was set beforehand, as do its trends. It had no case like this one, so this counts as unchecked."], "vertical_ionisation_energy_eV": {"ωB97M-V": 8.71, "PBE0-D3(BJ)": 8.78, "r²SCAN-D4": 8.84, "B2GP-PLYP-D3(BJ)": 8.68, "CCSD(T)": 8.65}, "Hartree–Fock_orbitals_[binding_eV,kinetic_eV,electrons]": [[9.1, 14.3, 1, "moved to the ionisation energy"], [10.9, 16.7, 1], [11.4, 17.5, 1], [15.4, 47.3, 1], [15.9, 57.3, 1], [16.3, 79.5, 1], [16.8, 77.2, 3], [19.7, 38.4, 1], [20.9, 28.6, 1], [41.4, 103.4, 2], [714.1, 1013.4, 2]], "BEB_cross_section_Å²": {"10 eV": 0.183, "12 eV": 0.576, "15 eV": 1.31, "20 eV": 2.48, "30 eV": 4.16, "50 eV": 5.33, "70 eV": 5.52, "100 eV": 5.3, "200 eV": 4.18, "500 eV": 2.47, "1000 eV": 1.5}, "its_peak": {"eV": 68, "Å²": 5.52}, "BEB_rate_coefficient_for_Maxwellian_electrons_m³_per_s": {"kT = 2 eV": {"value": 2.8e-16, "with_the_methods'_highest_and_lowest_ionisation_energies": [2.6e-16, 2.9e-16]}, "kT = 3 eV": {"value": 1.8e-15, "with_the_methods'_highest_and_lowest_ionisation_energies": [1.8e-15, 1.9e-15]}, "kT = 5 eV": {"value": 9.8e-15, "with_the_methods'_highest_and_lowest_ionisation_energies": [9.6e-15, 9.9e-15]}, "kT = 10 eV": {"value": 4.4e-14, "with_the_methods'_highest_and_lowest_ionisation_energies": [4.3e-14, 4.4e-14]}}, "on_G₀W₀'s_levels": {"G₀W₀_levels_[binding_eV,kinetic_eV,electrons,make-up]": [[8.8, 17.1, 1, "91% Sb 5p"], [10.9, 22.5, 1, "42% Sb 5p, 25% H 1s"], [11.3, 23.6, 1, "41% Sb 5p, 28% H 1s"], [14.2, 70.2, 1, "80% F 2p"], [14.3, 75.7, 2, "89% F 2p"], [14.7, 78.2, 1, "92% F 2p"], [14.8, 61.9, 2, "70% F 2p"], [18.3, 27.2, 1, "56% Sb 5s, 24% F 2p"], [19.0, 23.2, 1, "63% Sb 5s"], [35.4, 103.7, 2, "91% F 2s"], [672.7, 1012.9, 2, "100% F 1s", "DFT's"]], "BEB_cross_section_Å²": {"10 eV": 0.16, "12 eV": 0.527, "15 eV": 1.25, "20 eV": 2.6, "30 eV": 4.41, "50 eV": 5.71, "70 eV": 5.94, "100 eV": 5.73, "200 eV": 4.54, "500 eV": 2.68, "1000 eV": 1.63}, "its_peak": {"eV": 70, "Å²": 5.94}, "BEB_rate_coefficient_for_Maxwellian_electrons_m³_per_s": {"kT = 2 eV": 2.6e-16, "kT = 3 eV": 1.8e-15, "kT = 5 eV": 1e-14, "kT = 10 eV": 4.6e-14}, "agreement": "Its first level, at 8.77 eV, is 1% above ωB97M-V's vertical ionisation energy without its spin–orbit shift. Its peak is 8% above that on Hartree–Fock's levels, and its rate at kT = 3 eV is 3% below theirs."}, "in_ωB97M-V": {"dipole_moment_D": 2.47, "mean_polarisability_Å³": 6.28}, "atoms_in_ωB97X-D3(BJ)_Å": "Sb 0.000 0.000 0.000; H 0.127 -1.568 0.672; F 1.899 0.295 0.056", "run_times": ["ωB97X-D3(BJ) relaxations of a neutral species, with its vibrations, and its single points in four functionals and with spin–orbit coupling, and its ions at that structure, its Hartree–Fock orbitals and its dipole in small fields, in PySCF (3 atoms): 122 s on 4 vCPUs (Intel Xeon).", "ωB97X-D3(BJ) single points of a neutral and its cation, with the neutral's Hartree–Fock orbitals and G0W0 levels, in PySCF (3 atoms): 17 s on 4 vCPUs (AMD EPYC)."]}